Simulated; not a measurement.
{"series": "Responses to fields and strains: AlN with 4 Li on cation sites and 8 X on cation sites, in a cell of 48 formula units, stress-free", "what_changes": "the element X", "about": "These values are gathered from the members' own records, and the series may have further members that aren't given here. A pair of members is compared in the methods that have both. The methods disagree on it if two put it in opposite orders, each by more than any stated margin, and it's otherwise too close to tell if one is within that margin. Signs are counted likewise. A percentage is null where the mean size is within the margin. Agreement between methods doesn't show that they're right.", "quantities": [{"quantity": "the wurtzite phase's static permittivity along c", "methods_and_checks": ["DFT, for one domain at 0 K, from structures that the learned potential PET-MAD proposed. Each functional has its own relaxations. Against measurements, the static permittivity of stress-free cells in r²SCAN+rVV10 had errors of −35 to +15% (9 values) in AlN and its alloys."], "members": [{"member": "Ti", "r²SCAN+rVV10": 11.62, "r²SCAN": 11.61, "PBEsol": 12.57, "LDA": 12.4, "HSE06": 11.48}, {"member": "Hf", "r²SCAN+rVV10": 11.72, "r²SCAN": 11.67, "PBEsol": 12.6, "LDA": 12.43, "HSE06": 11.8}, {"member": "Si", "r²SCAN+rVV10": 9.15, "r²SCAN": 9.17, "PBEsol": 9.81, "LDA": 9.57, "HSE06": 9.14}], "agreement": {"margin": 0.05, "all methods": {"on_each_member's_sign": {"agree": 3, "disagree": 0}, "on_each_pair's_order": {"agree": 2, "disagree": 0, "too_close_to_tell": 1}}, "r²SCAN against r²SCAN+rVV10": {"on_each_member's_sign": {"agree": 3, "disagree": 0}, "on_each_pair's_order": {"agree": 3, "disagree": 0}, "mean_difference": -0.0133, "mean_absolute_difference_as_percent_of_the_mean_size": 0.2, "mean_absolute_difference_in_changes_between_members_as_percent_of_their_mean_size": 2.7}, "PBEsol against r²SCAN+rVV10": {"on_each_member's_sign": {"agree": 3, "disagree": 0}, "on_each_pair's_order": {"agree": 2, "disagree": 0, "too_close_to_tell": 1}, "mean_difference": 0.83, "mean_absolute_difference_as_percent_of_the_mean_size": 7.7, "mean_absolute_difference_in_changes_between_members_as_percent_of_their_mean_size": 11.3}, "LDA against r²SCAN+rVV10": {"on_each_member's_sign": {"agree": 3, "disagree": 0}, "on_each_pair's_order": {"agree": 2, "disagree": 0, "too_close_to_tell": 1}, "mean_difference": 0.637, "mean_absolute_difference_as_percent_of_the_mean_size": 5.9, "mean_absolute_difference_in_changes_between_members_as_percent_of_their_mean_size": 14.0}, "HSE06 against r²SCAN+rVV10": {"on_each_member's_sign": {"agree": 3, "disagree": 0}, "on_each_pair's_order": {"agree": 3, "disagree": 0}, "mean_difference": -0.0233, "mean_absolute_difference_as_percent_of_the_mean_size": 0.7, "mean_absolute_difference_in_changes_between_members_as_percent_of_their_mean_size": 8.6}}}, {"quantity": "the wurtzite phase's e33, in C/m²", "methods_and_checks": ["DFT, for one domain at 0 K, from structures that the learned potential PET-MAD proposed. Each functional has its own relaxations. Against measurements, the constants e of stress-free cells in r²SCAN+rVV10 had errors of −13 to +24% (14 values) in AlN and its alloys."], "members": [{"member": "Ti", "r²SCAN+rVV10": 1.98, "r²SCAN": 1.89, "PBEsol": 2.11, "LDA": 2.27, "HSE06": 1.94}, {"member": "Hf", "r²SCAN+rVV10": 2.38, "r²SCAN": 2.28, "PBEsol": 2.5, "LDA": 2.62, "HSE06": 2.42}, {"member": "Si", "r²SCAN+rVV10": 1.39, "r²SCAN": 1.33, "PBEsol": 1.46, "LDA": 1.53, "HSE06": 1.4}], "agreement": {"margin": 0.015, "all methods": {"on_each_member's_sign": {"agree": 3, "disagree": 0}, "on_each_pair's_order": {"agree": 3, "disagree": 0}}, "r²SCAN against r²SCAN+rVV10": {"on_each_member's_sign": {"agree": 3, "disagree": 0}, "on_each_pair's_order": {"agree": 3, "disagree": 0}, "mean_difference": -0.0833, "mean_absolute_difference_as_percent_of_the_mean_size": 4.3, "mean_absolute_difference_in_changes_between_members_as_percent_of_their_mean_size": 4.0}, "PBEsol against r²SCAN+rVV10": {"on_each_member's_sign": {"agree": 3, "disagree": 0}, "on_each_pair's_order": {"agree": 3, "disagree": 0}, "mean_difference": 0.107, "mean_absolute_difference_as_percent_of_the_mean_size": 5.6, "mean_absolute_difference_in_changes_between_members_as_percent_of_their_mean_size": 6.1}, "LDA against r²SCAN+rVV10": {"on_each_member's_sign": {"agree": 3, "disagree": 0}, "on_each_pair's_order": {"agree": 3, "disagree": 0}, "mean_difference": 0.223, "mean_absolute_difference_as_percent_of_the_mean_size": 11.7, "mean_absolute_difference_in_changes_between_members_as_percent_of_their_mean_size": 15.2}, "HSE06 against r²SCAN+rVV10": {"on_each_member's_sign": {"agree": 3, "disagree": 0}, "on_each_pair's_order": {"agree": 3, "disagree": 0}, "mean_difference": 0.00333, "mean_absolute_difference_as_percent_of_the_mean_size": 1.6, "mean_absolute_difference_in_changes_between_members_as_percent_of_their_mean_size": 8.1}}}, {"quantity": "the wurtzite phase's d33 with its plane clamped, in pm/V", "methods_and_checks": ["DFT, for one domain at 0 K, from structures that the learned potential PET-MAD proposed. Each functional has its own relaxations. Against measurements, the constants d of stress-free cells in r²SCAN+rVV10 had errors of −22 to +28% (9 values) in AlN and its alloys."], "members": [{"member": "Ti", "r²SCAN+rVV10": 7.68, "r²SCAN": 7.22, "PBEsol": 9.17, "LDA": 9.7, "HSE06": 7.48}, {"member": "Hf", "r²SCAN+rVV10": 10.17, "r²SCAN": 9.69, "PBEsol": 11.9, "LDA": 12.12, "HSE06": 10.6}, {"member": "Si", "r²SCAN+rVV10": 3.75, "r²SCAN": 3.61, "PBEsol": 4.31, "LDA": 4.32, "HSE06": 3.81}], "agreement": {"margin": 0.05, "all methods": {"on_each_member's_sign": {"agree": 3, "disagree": 0}, "on_each_pair's_order": {"agree": 3, "disagree": 0}}, "r²SCAN against r²SCAN+rVV10": {"on_each_member's_sign": {"agree": 3, "disagree": 0}, "on_each_pair's_order": {"agree": 3, "disagree": 0}, "mean_difference": -0.36, "mean_absolute_difference_as_percent_of_the_mean_size": 5.0, "mean_absolute_difference_in_changes_between_members_as_percent_of_their_mean_size": 5.3}, "PBEsol against r²SCAN+rVV10": {"on_each_member's_sign": {"agree": 3, "disagree": 0}, "on_each_pair's_order": {"agree": 3, "disagree": 0}, "mean_difference": 1.26, "mean_absolute_difference_as_percent_of_the_mean_size": 17.5, "mean_absolute_difference_in_changes_between_members_as_percent_of_their_mean_size": 18.2}, "LDA against r²SCAN+rVV10": {"on_each_member's_sign": {"agree": 3, "disagree": 0}, "on_each_pair's_order": {"agree": 3, "disagree": 0}, "mean_difference": 1.51, "mean_absolute_difference_as_percent_of_the_mean_size": 21.0, "mean_absolute_difference_in_changes_between_members_as_percent_of_their_mean_size": 22.6}, "HSE06 against r²SCAN+rVV10": {"on_each_member's_sign": {"agree": 3, "disagree": 0}, "on_each_pair's_order": {"agree": 3, "disagree": 0}, "mean_difference": 0.0967, "mean_absolute_difference_as_percent_of_the_mean_size": 3.2, "mean_absolute_difference_in_changes_between_members_as_percent_of_their_mean_size": 9.8}}}, {"quantity": "the wurtzite phase's thickness coupling kt², in %", "methods_and_checks": ["DFT, for one domain at 0 K, from structures that the learned potential PET-MAD proposed. Each functional has its own relaxations. Against measurements, the coupling of stress-free cells in r²SCAN+rVV10 had errors of −4 to +94% (7 values) in AlN and its alloys."], "members": [{"member": "Ti", "r²SCAN+rVV10": 12.9, "r²SCAN": 11.7, "PBEsol": 14.8, "LDA": 16.7, "HSE06": 12.5}, {"member": "Hf", "r²SCAN+rVV10": 18.9, "r²SCAN": 17.6, "PBEsol": 21.0, "LDA": 22.4, "HSE06": 19.7}, {"member": "Si", "r²SCAN+rVV10": 6.0, "r²SCAN": 5.6, "PBEsol": 6.8, "LDA": 7.2, "HSE06": 6.2}], "agreement": {"margin": 0.15, "all methods": {"on_each_member's_sign": {"agree": 3, "disagree": 0}, "on_each_pair's_order": {"agree": 3, "disagree": 0}}, "r²SCAN against r²SCAN+rVV10": {"on_each_member's_sign": {"agree": 3, "disagree": 0}, "on_each_pair's_order": {"agree": 3, "disagree": 0}, "mean_difference": -0.967, "mean_absolute_difference_as_percent_of_the_mean_size": 7.7, "mean_absolute_difference_in_changes_between_members_as_percent_of_their_mean_size": 7.0}, "PBEsol against r²SCAN+rVV10": {"on_each_member's_sign": {"agree": 3, "disagree": 0}, "on_each_pair's_order": {"agree": 3, "disagree": 0}, "mean_difference": 1.6, "mean_absolute_difference_as_percent_of_the_mean_size": 12.7, "mean_absolute_difference_in_changes_between_members_as_percent_of_their_mean_size": 10.1}, "LDA against r²SCAN+rVV10": {"on_each_member's_sign": {"agree": 3, "disagree": 0}, "on_each_pair's_order": {"agree": 3, "disagree": 0}, "mean_difference": 2.83, "mean_absolute_difference_as_percent_of_the_mean_size": 22.5, "mean_absolute_difference_in_changes_between_members_as_percent_of_their_mean_size": 20.2}, "HSE06 against r²SCAN+rVV10": {"on_each_member's_sign": {"agree": 3, "disagree": 0}, "on_each_pair's_order": {"agree": 3, "disagree": 0}, "mean_difference": 0.2, "mean_absolute_difference_as_percent_of_the_mean_size": 3.7, "mean_absolute_difference_in_changes_between_members_as_percent_of_their_mean_size": 9.3}}}, {"quantity": "the wurtzite phase's C33, in GPa", "methods_and_checks": ["DFT, for one domain at 0 K, from structures that the learned potential PET-MAD proposed. Each functional has its own relaxations. Against measurements, the stiffness of stress-free cells in r²SCAN+rVV10 had errors of −16 to +14% (19 values) in AlN and its alloys."], "members": [{"member": "Ti", "r²SCAN+rVV10": 258.0, "r²SCAN": 261.0, "PBEsol": 231.0, "LDA": 234.0, "HSE06": 259.0}, {"member": "Hf", "r²SCAN+rVV10": 234.0, "r²SCAN": 235.0, "PBEsol": 210.0, "LDA": 217.0, "HSE06": 228.0}, {"member": "Si", "r²SCAN+rVV10": 370.0, "r²SCAN": 368.0, "PBEsol": 340.0, "LDA": 356.0, "HSE06": 366.0}], "agreement": {"margin": 1.5, "all methods": {"on_each_member's_sign": {"agree": 3, "disagree": 0}, "on_each_pair's_order": {"agree": 3, "disagree": 0}}, "r²SCAN against r²SCAN+rVV10": {"on_each_member's_sign": {"agree": 3, "disagree": 0}, "on_each_pair's_order": {"agree": 3, "disagree": 0}, "mean_difference": 0.667, "mean_absolute_difference_as_percent_of_the_mean_size": 0.7, "mean_absolute_difference_in_changes_between_members_as_percent_of_their_mean_size": 3.7}, "PBEsol against r²SCAN+rVV10": {"on_each_member's_sign": {"agree": 3, "disagree": 0}, "on_each_pair's_order": {"agree": 3, "disagree": 0}, "mean_difference": -27.0, "mean_absolute_difference_as_percent_of_the_mean_size": 9.4, "mean_absolute_difference_in_changes_between_members_as_percent_of_their_mean_size": 4.4}, "LDA against r²SCAN+rVV10": {"on_each_member's_sign": {"agree": 3, "disagree": 0}, "on_each_pair's_order": {"agree": 3, "disagree": 0}, "mean_difference": -18.3, "mean_absolute_difference_as_percent_of_the_mean_size": 6.4, "mean_absolute_difference_in_changes_between_members_as_percent_of_their_mean_size": 7.4}, "HSE06 against r²SCAN+rVV10": {"on_each_member's_sign": {"agree": 3, "disagree": 0}, "on_each_pair's_order": {"agree": 3, "disagree": 0}, "mean_difference": -3.0, "mean_absolute_difference_as_percent_of_the_mean_size": 1.3, "mean_absolute_difference_in_changes_between_members_as_percent_of_their_mean_size": 5.1}}}]}